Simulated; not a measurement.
{"formula": "NbVCP", "space_group": "P6_3mc", "property": "electric field gradients and quadrupole couplings", "method": {"name": "r²SCAN", "program": "dft", "known_error": "In our tests on 74 crystals, 83 quadrupole couplings of various elements lay typically 10% from the measured ones, and within 25% four times in five, though small ones can be far off."}, "notes": ["The gradients are for atoms at rest. Vzz is the tensor's principal value of largest size. A coupling is the size of eQVzz/h, for the isotope's tabulated quadrupole moment Q (Stone, IAEA, INDC(NDS)-0833, 2021)."], "caution": "Some of these results are doubtful; see the notes after them.", "values": {"sites": {"Nb": {"Vzz_1e21_V_per_m2": 1.27, "asymmetry": 0.0, "Vzz_axis": "along c", "isotope": "93Nb", "quadrupole_coupling_size_MHz": 9.82, "highest_NQR_line_MHz": 1.64}, "V": {"Vzz_1e21_V_per_m2": 0.27, "asymmetry": 0.0, "isotope": "51V", "quadrupole_coupling_size_MHz": 0.337, "highest_NQR_line_MHz": 0.072}, "C": {"Vzz_1e21_V_per_m2": 0.46, "asymmetry": 0.0}, "P": {"Vzz_1e21_V_per_m2": -2.15, "asymmetry": 0.0}}}, "structure": {"cell": {"a": 3.199, "c": 11.154}, "sites": [["Nb", "2b", "1/3", "2/3", 0], ["V", "2b", "1/3", "2/3", 0.3017], ["C", "2a", 0, 0, 0.3906], ["P", "2b", "1/3", "2/3", 0.6582]], "relaxed_in": "r²SCAN", "starting_structure": "a calculated one from the Open Quantum Materials Database"}, "ground_state": {"method": "r²SCAN", "program": "dft", "energy_above_hull_meV_per_atom": 49, "magnetic_order": "none"}, "notes_on_the_results": {"notes": ["By Löwdin's projections, Nb's d orbitals hold 4.22 electrons, and dxy + dx²−y² − (dxz + dyz)/2 − dz² is +0.06, with z along the axis of Vzz. These counts move charge from anions to cations, so they compare only between sites with like neighbours, and to about 0.03 electron. A positive imbalance makes Vzz more positive, but uneven p orbitals, which aren't counted, often outweigh it.", "At V, C and P, a coarser mesh of k-points may change the gradient by up to a quarter, or by 0.04 × 10²¹ V/m² where it is small."]}, "run_times": {"this_property": ["r²SCAN single point with electric field gradients (8 atoms, 5,408 k-points): 13 s on 16 vCPUs (AMD EPYC).", "r²SCAN single point with electric field gradients (8 atoms, 2,400 k-points): 29 s on 4 vCPUs (AMD EPYC).", "r²SCAN single point (8 atoms, 1,280 k-points): 22 s on 4 vCPUs (AMD EPYC).", "Together these used 6.9 vCPU-minutes."]}}